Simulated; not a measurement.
{"formula": "NbRhIrCu", "space_group": "F-43m", "property": "Mössbauer parameters", "of": {"nucleus": "193Ir"}, "method": {"name": "r²SCAN", "program": "dft", "known_error": "In our tests its isomer shifts missed 7 measured ones by 0.12 mm/s on average, of a range of 2.5, but none was in an alloy."}, "notes": ["The parameters are for atoms at rest. They are calculated with harder PAW data than usual. Velocities are for the γ ray of 73 keV.", "The isomer shift is against Ir metal, from the density at the nucleus by a straight line that is fitted to the measured shifts of 7 sites. So few sites make the known error itself unsure, and five of them are complex ions, which we calculated in salts of our own choice.", "The values leave out spin–orbit coupling."], "values": {"sites": {"Ir": {"isomer_shift_mm_per_s": 0.58, "quadrupole_splitting_mm_per_s": 0}}}, "structure": {"cell": {"a": 6.128}, "sites": [["Nb", "4a", 0, 0, 0], ["Rh", "4c", 0.25, 0.25, 0.25], ["Ir", "4d", 0.75, 0.75, 0.75], ["Cu", "4b", 0.5, 0.5, 0.5]], "relaxed_in": "r²SCAN", "starting_structure": "a calculated one from the Alexandria database"}, "ground_state": {"method": "r²SCAN", "program": "dft", "energy_above_hull_meV_per_atom": 54, "magnetic_order": "none"}, "notes_on_the_results": {"notes": ["By Löwdin's projections, Ir's d orbitals hold 8.02 electrons. These counts move charge from anions to cations, so they compare only between sites with like neighbours, and to about 0.03 electron."]}, "run_times": {"this_property": ["r²SCAN single point with electric field gradients, 2 runs (4 atoms, 800 eV cutoff): 54 s (26×26×26 k-mesh) and 94 s (19×19×19 k-mesh) on 4 vCPUs.", "r²SCAN single point (4 atoms, 15×15×15 k-mesh): 18 s on 4 vCPUs (Intel Xeon).", "Together these used 11 vCPU-minutes."]}}